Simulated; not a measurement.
{"formula": "RbLaSiTe4", "space_group": "P2_1/m", "property": "electric field gradients and quadrupole couplings", "method": {"name": "r²SCAN+rVV10", "program": "dft", "known_error": "In our tests on 74 crystals, 83 quadrupole couplings of various elements lay typically 10% from the measured ones, and within 25% four times in five, though small ones can be far off."}, "notes": ["The gradients are for atoms at rest. Vzz is the tensor's principal value of largest size. A coupling is the size of eQVzz/h, for the isotope's tabulated quadrupole moment Q (Stone, IAEA, INDC(NDS)-0833, 2021). A site's number counts its element's sites in the structure's order.", "Spin–orbit coupling is left out, which can move the gradients at and beside Te. In our tests it moved some heavy elements' by next to nothing, and Bi's in Bi₂Se₃ by over half.", "The remaining notes are on the crystal's structure and ground state.", "The gap in r²SCAN+rVV10 is typically 20 to 30% too narrow, by our tests.", "With spin–orbit coupling a gap in r²SCAN+rVV10 is usually too narrow, so it needn't be nearer the real one than the gap without."], "caution": "Some of these results are doubtful; see the notes after them.", "values": {"sites": {"Rb": {"Vzz_1e21_V_per_m2": 2.11, "asymmetry": 0.42, "isotope": "87Rb", "quadrupole_coupling_size_MHz": 6.81, "highest_NQR_line_MHz": 3.5}, "La": {"Vzz_1e21_V_per_m2": -8.34, "asymmetry": 0.75, "Vzz_axis": "at 43° to its shortest bond (to Te)", "isotope": "139La", "quadrupole_coupling_size_MHz": 41.5, "highest_NQR_line_MHz": 8.37}, "Si": {"Vzz_1e21_V_per_m2": -0.47, "asymmetry": 0.84}, "Te1": {"Vzz_1e21_V_per_m2": 39.7, "asymmetry": 0.04}, "Te2": {"Vzz_1e21_V_per_m2": 47.6, "asymmetry": 0.18}, "Te3": {"Vzz_1e21_V_per_m2": 40.6, "asymmetry": 0.03}}}, "structure": {"cell": {"a": 7.274, "b": 7.53, "c": 9.866, "beta": 108.7}, "sites": [["Rb", "2e", 0.2492, 0.25, 0.0606], ["La", "2e", 0.2347, 0.25, 0.5549], ["Si", "2e", 0.7891, 0.25, 0.6825], ["Te", "2e", 0.5897, 0.25, 0.4228], ["Te", "2e", 0.5975, 0.25, 0.8508], ["Te", "4f", 0.0165, 0.5096, 0.7248]], "relaxed_in": "r²SCAN+rVV10", "starting_structure": "a calculated one from the Alexandria database"}, "ground_state": {"method": "r²SCAN+rVV10", "program": "dft", "energy_above_hull_meV_per_atom": 0, "magnetic_order": "none"}, "notes_on_the_results": {"notes": ["Where the asymmetry is near 1, Vzz's sign and axis say little."]}, "run_times": {"this_property": ["r²SCAN+rVV10 single point with electric field gradients (14 atoms, 72 k-points): 8 s on 16 vCPUs (AMD EPYC)."]}}